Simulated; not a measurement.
{"reaction": "SiH2(thf) → SiH2 + THF", "what": "Loss of thf from dihydrido(tetrahydrofuran)silicon as a neutral molecule, in the gas", "ligands": {"thf": "tetrahydrofuran"}, "about": "Each species is calculated as one uncharged molecule in vacuum, in its lowest form found, whatever its form in a real solid, liquid or vapour. Molecules are chosen to fill series, and some have never been made.", "series": ["Loss of thf from MH2(thf) as a neutral molecule, in the gas", "Loss of L from SiH2L as a neutral molecule, in the gas"], "method": {"program": "The DFT code, in Gaussian basis sets, with all electrons and scalar relativity (X2C).", "structures": "Shapes, conformers and spins were searched with the learned potential OrbMol-v2. The lowest few of each spin were then relaxed in PBE0-D3(BJ), which also gave the harmonic vibrations. That used x2c-TZVPPall on C and H, and the energies' basis on other atoms.", "energies": "Single points on those structures, each with a search for lower electronic states, in x2c-TZVPPall (quadruple zeta from K on) with added diffuse functions, and with no counterpoise correction. Open shells are unrestricted, and so is a singlet where that lowers it. Each species has the spin that is lowest in ωB97M-V, which is the main method. ωB97M(2) is a double hybrid.", "CCSD(T)": "On restricted Hartree–Fock orbitals, in x2c-TZVPPall, plus MP2's change on going to x2c-QZVPPall with added diffuse functions. Hf to Hg instead have cc-pwCVTZ-PP and cc-pwCVQZ-PP, with core potentials. The valence is correlated, with any shells just under it, and the rest is frozen. It isn't extrapolated to a complete basis.", "thermal_terms": "An ideal gas at 1 bar, of rigid rotors with PBE0-D3(BJ)'s unscaled harmonic vibrations. The entropy of modes under about 100 cm⁻¹ is damped by Grimme's formula. Only one conformer counts, so entropies and free energies of floppy molecules are rough. All the methods share these terms, and the spin–orbit shift.", "charges_and_bond_orders": "Intrinsic charges and spin populations come from the DFT code's own form of intrinsic atomic orbitals, and bond orders are Wiberg–Mayer indices in similar orbitals.", "spin_orbit_coupling": "Only degenerate radicals' first-order lowering is counted, from their PBE0 orbitals, or for a free atom from the DFT code's built-in PBE atom."}, "check_against_measurements": "This reaction counts as unchecked, as the check had too few cases like it. On 25 measured binding enthalpies of neutral ligands (mostly CO on transition metals, and amines and ethers on group 13), ωB97M-V is off by a mean of 13 kJ/mol (12%), and misses the marks that were set beforehand.", "check_of_the_search": "Of 139 random reactions that were searched again, with 2.5 times the effort and other random starts, 0 of 263 species and 2 of 32 saddles came out over 4 kJ/mol lower. The largest fall in a barrier was 41 kJ/mol (13%). The reaction enthalpies moved by a mean of 0.1 kJ/mol (0.04%). That leaves out 1 whose repeat hadn't ended.", "products_less_reactants": {"enthalpy_at_298_K_kJ_per_mol": {"ωB97M-V": 94.8, "PBE0-D3(BJ)": 100.0, "r²SCAN-D4": 102.3, "ωB97M(2)": 95.6, "CCSD(T)": 91.2}, "agreement": "The 5 values agree on its sign. They span 11 kJ/mol, or 12% of ωB97M-V's.", "its_parts_kJ_per_mol": {"ωB97M-V electronic energy": 106.1, "spin–orbit shift": 0.0, "PBE0-D3(BJ) zero-point energy": -14.7, "heating to 298 K": 3.5}, "PBE0-D3(BJ)_entropy_at_298_K_J_per_mol_K": 147, "ωB97M-V_Gibbs_energy_at_1_bar_kJ_per_mol": {"298 K": 51, "500 K": 21, "700 K": -8}, "D3(BJ)_dispersion's_part_of_PBE0's_value_kJ_per_mol": 11.0}, "the_broken_bond_in_PBE0-D3(BJ)": {"ligand": "thf", "distances_Å": {"Si–O": 1.956}, "bond_order": 0.46, "relaxed_force_constant_N_per_m": 100, "ligand's_intrinsic_charge_e": 0.25, "ligand's_Bader_charge_e": -0.01, "electronic_energy_to_part_the_unrelaxed_fragments_kJ_per_mol": 116, "their_relaxation_afterwards_kJ_per_mol": {"the rest": 0, "the ligand": -5}}, "ceilings_on_the_rate": {"method": "A rough ceiling, as no path was searched: the equilibrium constant, times the rate at which the two products would rejoin if every collision of hard spheres 5 Å across did so, and at most kT/h. A barrier to rejoining, a change of spin or the need to line up makes the real rate lower, perhaps by powers of ten. It's the forward rate alone, in the high-pressure limit, so a small molecule at a reactor's pressure can be far slower, and a surface far faster. The rates aren't checked against measurements, and an error of 10 kJ/mol changes one 8-fold at 300 °C. The methods share their entropies, whose error can be tenfold too, and isn't in the spread.", "200 °C": {"log10_of_the_rate_per_s": {"ωB97M-V": 7.2, "PBE0-D3(BJ)": 6.6, "r²SCAN-D4": 6.4, "ωB97M(2)": 7.1, "CCSD(T)": 7.6}, "spread_across_methods_in_powers_of_ten": 1.2, "in_ωB97M-V": {"set_by": "the products' parting", "ΔH_kJ_per_mol": 94, "log10_of_the_prefactor_of_exp(−ΔH/RT)_per_s": 17.5}}, "300 °C": {"log10_of_the_rate_per_s": {"ωB97M-V": 8.9, "PBE0-D3(BJ)": 8.5, "r²SCAN-D4": 8.3, "ωB97M(2)": 8.9, "CCSD(T)": 9.3}, "spread_across_methods_in_powers_of_ten": 1.0, "in_ωB97M-V": {"set_by": "the products' parting", "ΔH_kJ_per_mol": 92, "log10_of_the_prefactor_of_exp(−ΔH/RT)_per_s": 17.4}}, "400 °C": {"log10_of_the_rate_per_s": {"ωB97M-V": 10.2, "PBE0-D3(BJ)": 9.8, "r²SCAN-D4": 9.6, "ωB97M(2)": 10.1, "CCSD(T)": 10.5}, "spread_across_methods_in_powers_of_ten": 0.9, "in_ωB97M-V": {"set_by": "the products' parting", "ΔH_kJ_per_mol": 91, "log10_of_the_prefactor_of_exp(−ΔH/RT)_per_s": 17.2}}}, "species": [{"species": "SiH2(thf)", "name": "dihydrido(tetrahydrofuran)silicon", "formula": "C4H10OSi", "spin": "singlet", "starts_relaxed": {"by the learned potential": 40, "by DFT, until clearly higher": 3}, "in_PBE0-D3(BJ)": {"bonds_to_the_centre": [{"ligand": "H", "count": 1, "distances_Å": {"Si–H": 1.525}, "bond_order": 0.96, "relaxed_force_constant_N_per_m": 231, "ligand's_intrinsic_charge_e": -0.15}, {"ligand": "H", "count": 1, "distances_Å": {"Si–H": 1.535}, "bond_order": 0.95, "relaxed_force_constant_N_per_m": 218, "ligand's_intrinsic_charge_e": -0.16}, {"ligand": "thf", "count": 1, "distances_Å": {"Si–O": 1.956}, "bond_order": 0.46, "relaxed_force_constant_N_per_m": 100, "ligand's_intrinsic_charge_e": 0.25}], "angles_degrees": {"H–Si–H": [93], "H–Si–O": [89]}, "centre's_charge_e": {"intrinsic": 0.07, "Bader": 1.4}, "dipole_moment_D": 5.91, "highest_filled_level_eV": -5.23, "orbital_gap_eV": 4.73, "zero_point_energy_kJ_per_mol": 352.5, "entropy_at_298_K_J_per_mol_K": 357, "strongest_harmonic_infrared_bands_[cm⁻¹,km/mol]": [[770, 123], [908, 68], [1082, 82], [1960, 295], [2011, 264]], "atoms_Å": "Si 0.000 0.000 0.000; H 0.279 -1.088 -1.032; H 0.226 -0.954 1.181; C 3.824 1.458 0.829; C 3.991 -0.048 1.004; C 2.927 -0.613 0.084; O 1.909 0.423 0.003; C 2.324 1.596 0.738; H 4.240 2.034 1.654; H 4.294 1.794 -0.098; H 3.786 -0.332 2.038; H 4.987 -0.405 0.745; H 3.285 -0.779 -0.932; H 2.441 -1.513 0.454; H 1.969 2.463 0.185; H 1.846 1.575 1.721"}}, {"species": "SiH2", "name": "silylene", "formula": "H2Si", "spin": "singlet", "spins_tried": ["singlet", "triplet"], "starts_relaxed": {"by the learned potential": 14, "by DFT, until clearly higher": 6}, "in_PBE0-D3(BJ)": {"bonds_to_the_centre": [{"ligand": "H", "count": 2, "distances_Å": {"Si–H": 1.525}, "bond_order": 0.98, "relaxed_force_constant_N_per_m": 239, "ligand's_intrinsic_charge_e": -0.12}], "angles_degrees": {"H–Si–H": [91]}, "centre's_charge_e": {"intrinsic": 0.23, "Bader": 1.36}, "dipole_moment_D": 0.16, "highest_filled_level_eV": -6.89, "orbital_gap_eV": 3.77, "zero_point_energy_kJ_per_mol": 30.5, "entropy_at_298_K_J_per_mol_K": 208, "strongest_harmonic_infrared_bands_[cm⁻¹,km/mol]": [[1009, 74], [2042, 479]], "atoms_Å": "Si 0.000 0.000 0.000; H -1.239 -0.856 0.246; H 0.580 -1.053 -0.939"}}, {"species": "THF", "name": "tetrahydrofuran", "formula": "C4H8O", "smiles": "C1CCOC1", "spin": "singlet"}], "run_times": ["search over shapes, conformers and spins, with the learned potential OrbMol-v2, 3 runs (3 to 16 atoms): 11 to 64 s each on 4 vCPUs (AMD EPYC).", "PBE0-D3(BJ) relaxations and vibrations, in the DFT code (16 atoms): 80 s on 8 vCPUs (AMD EPYC).", "single points in four functionals, with PBE0's charges and bond orders, in the DFT code (16 atoms): 99 s on 8 vCPUs (AMD EPYC).", "PBE0-D3(BJ) relaxations and vibrations, in the DFT code, 2 runs (3 to 13 atoms): 22 to 23 s each on 4 vCPUs (AMD EPYC, Intel Xeon).", "single points in four functionals, with PBE0's charges and bond orders, in the DFT code, 2 runs (3 to 13 atoms): 11 to 46 s each on 4 vCPUs (AMD EPYC).", "CCSD(T) in a triple-zeta basis, and MP2 in a quadruple-zeta one, in the DFT code, 2 runs (13 to 16 atoms): 18 to 93 s each on 16 vCPUs (AMD EPYC).", "CCSD(T) in a triple-zeta basis, and MP2 in a quadruple-zeta one, in the DFT code (3 atoms): 5 s on 4 vCPUs (AMD EPYC).", "PBE0-D3(BJ) single points of the two unrelaxed fragments, in the DFT code (3 atoms): 11 s on 4 vCPUs (AMD EPYC)."]}